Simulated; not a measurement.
{"formula": "K2FeCl5·H2O", "space_group": "Pnma", "property": "band gap", "method": {"name": "HSE06, without phonons or spin–orbit coupling", "program": "dft", "known_error": "In our tests on 44 magnetic insulators of 3d metals, HSE06 missed the measured gap, mostly an edge of absorption, by 0.7 eV on average, and was usually too wide."}, "notes": ["Excitations within a partly filled d shell can absorb light far below this gap.", "Coordinates of k are in the reciprocal axes of the conventional cell.", "The remaining notes are on the crystal's structure and ground state.", "r²SCAN+U can choose the wrong magnetic order, or give one to a crystal that really has none."], "values": {"band_gap_eV": 3.2, "gap_type": "direct", "valence_top_at": "zone-boundary point k = (0, 0.5, 0)", "conduction_bottom_at": "zone-boundary point k = (0, 0.5, 0)", "least_direct_gap_eV": 3.2, "sizes_of_the_largest_moments_within_atomic_spheres_μB": {"Fe": 3.99, "Cl": 0.11}}, "measured": ["Measured: ordered moment 3.9 μB (for Fe, neutron powder diffraction)."], "structure": {"cell": {"a": 13.613, "b": 9.428, "c": 7.325}, "sites": [["K", "8d", 0.1497, 0.0022, 0.1304], ["Fe", "4c", 0.3906, 0.25, 0.1947], ["O", "4c", 0.0167, 0.25, 0.4608], ["H", "8d", 0.0371, 0.1664, 0.5301], ["Cl", "4c", 0.2495, 0.25, 0.3797], ["Cl", "4c", 0.2923, 0.25, 0.9232], ["Cl", "4c", 0.4924, 0.25, 0.4654], ["Cl", "8d", 0.1008, 0.4973, 0.6912]], "relaxed_in": "r²SCAN+U (U = 2.5 eV on Fe)", "starting_structure": "a measured one from the Crystallography Open Database"}, "ground_state": {"method": "r²SCAN+U", "program": "dft", "energy_above_hull_meV_per_atom": 0, "band_gap_eV": 2.42, "magnetic_order": "antiferromagnetic"}, "run_times": {"this_property": ["HSE06 single point with band energies (44 atoms, 8 k-points, bands at 4 k-points, spin-polarised): 76 s on 32 vCPUs (AMD EPYC)."]}}